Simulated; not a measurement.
{"material": "amorphous B₆₉N₃₁ at 2.935 g/cm³", "nominal_atomic_percent": {"B": 69.0, "N": 31.0}, "how_its_cells_were_made": "Learned potentials (NEPs) cooled 6 melts of about 100 atoms (starting temperature 4000 to 4600 K) at 8.8 to 40 K/ps, at the stated density. Of several coolings of each, the amorphous one of lowest energy was annealed by the learned potential PET-MAD. The amorphous ones were 6 from NEP89. VASP, in r²SCAN+rVV10 without spin, then relaxed each glass's atoms at 0 K. Springs hindered gas molecules from forming while it was hot. The density is an input. So fast a quench leaves far more dangling bonds than a real film has, and the composition may really crystallise or unmix.", "cell": "Number 5 of 6. One cell's values scatter about the glass's.", "atoms_in_the_cell": {"B": 69, "N": 31}, "structure": {"method": "A learned potential's quench, last relaxed in r²SCAN+rVV10 by our DFT code.", "cubic_cell_side_angstrom": 8.74, "positions_angstrom": {"B": [[3.83, 1.65, 5.91], [4.1, 6.29, 3.61], [0.01, 0.07, 7.18], [3.03, 4.21, 4.18], [5.9, 8.14, 4.55], [7.55, 2.3, 3.51], [2.06, 1.49, 0.65], [5.82, 4.43, 7.83], [4.41, 1.58, 4.11], [0.85, 2.81, 6.68], [2.12, 5.23, 6.27], [8.33, 4.76, 2.61], [3.85, 7.65, 6.72], [6.6, 6.81, 7.06], [4.05, 3.35, 6.29], [5.7, 1.08, 8.44], [3.85, 6.38, 7.85], [7.35, 1.12, 7.99], [5.11, 6.13, 6.8], [6.77, 2.11, 5.0], [8.29, 4.92, 6.97], [3.72, 3.03, 1.92], [4.51, 3.2, 3.46], [5.81, 4.34, 3.35], [8.12, 8.25, 3.78], [0.39, 4.01, 4.7], [2.72, 1.31, 4.59], [0.99, 2.54, 8.36], [5.14, 2.58, 5.24], [3.78, 0.46, 1.08], [6.05, 0.34, 2.32], [6.92, 3.45, 1.18], [0.25, 7.3, 6.14], [7.44, 5.74, 0.45], [3.29, 4.39, 8.47], [7.9, 1.5, 6.22], [6.49, 6.68, 2.48], [2.9, 2.72, 3.48], [1.27, 6.11, 8.5], [0.47, 3.82, 0.51], [2.95, 7.3, 1.0], [2.9, 0.33, 6.82], [2.13, 1.81, 6.15], [2.64, 7.75, 5.51], [7.9, 2.63, 7.5], [2.64, 8.65, 8.55], [4.61, 2.29, 8.55], [1.49, 0.83, 7.79], [8.02, 2.33, 0.46], [0.97, 7.83, 8.3], [4.75, 5.41, 5.28], [6.48, 3.62, 5.65], [0.37, 7.03, 1.79], [3.84, 8.04, 3.37], [1.31, 2.69, 2.78], [4.5, 7.05, 5.19], [6.8, 0.46, 5.47], [1.82, 8.65, 2.89], [5.59, 8.03, 6.28], [8.57, 0.95, 1.52], [2.18, 5.09, 1.97], [4.78, 5.34, 1.3], [1.25, 6.28, 4.04], [8.6, 0.14, 5.4], [7.36, 5.92, 4.76], [4.62, 0.55, 7.08], [7.81, 8.2, 8.52], [0.74, 1.64, 5.11], [5.68, 7.48, 0.88]], "N": [[7.86, 6.02, 1.86], [7.11, 3.66, 2.66], [6.18, 4.85, 4.79], [4.39, 3.59, 7.78], [4.33, 6.63, 0.6], [8.72, 5.13, 8.44], [6.16, 4.69, 0.51], [3.11, 8.28, 2.11], [2.5, 5.44, 7.76], [8.7, 5.24, 4.03], [7.84, 6.27, 6.25], [3.45, 4.41, 1.23], [2.6, 5.52, 3.43], [5.34, 0.23, 0.97], [0.07, 8.2, 0.85], [6.86, 7.06, 8.55], [0.77, 4.24, 6.13], [7.53, 0.75, 2.69], [0.32, 2.65, 4.02], [3.4, 4.54, 5.58], [7.04, 3.9, 7.03], [1.57, 6.63, 5.56], [0.72, 7.56, 3.16], [0.91, 4.07, 1.97], [5.07, 0.25, 3.51], [1.26, 1.28, 2.03], [1.72, 6.32, 1.21], [2.66, 8.61, 4.24], [6.96, 7.19, 3.89], [5.27, 5.65, 2.69], [3.56, 1.95, 0.9]]}}, "density": {"method": "It's an input.", "g_per_cm3": 2.94}, "pressure": {"method": "The static pressure at that density, in r²SCAN+rVV10 by our DFT code.", "known_error": "It was within 1.5 GPa of VASP's in 19 films. It depends on the quench, and isn't a prediction of a deposited film's stress.", "gpa": -5.4}, "thermal_conductivity": {"method": "Calculated by the harmonic theory of Allen and Feldman, in r²SCAN+rVV10 without spin, by our plane-wave PAW DFT code. That relaxed the cell's atoms again at its volume, to 0.003 eV/Å, and found its force constants by perturbation theory, at 500 eV and the k-point (¼, ¼, ¼). They were interpolated to 4×4×4 wavevectors, with the long-ranged forces of the Born charges. A mode's diffusivity sums its couplings to the others by the heat flux, and we gave that sum's delta function a Gaussian's standard deviation of 2.4 meV, which is four spacings of the lower half of the modes. The modes have Bose–Einstein statistics, and the structure is frozen at every temperature. Anharmonicity, the long free paths of sound waves, any electrons' heat and a film's interfaces are left out.", "known_error": "It failed its check, and can read far too low. For 17 films of silicon nitride, silicon and carbon at room temperature, it gave a median 0.7 of the measured value, and 0.4 to 1.0 for eight in ten. It told them apart no better than one constant does. Hydrogenated silicon came out at a third of the measured value, and a bulk diamond-like carbon at under a tenth. Three carbon films read 0.8 to 1.5 at room temperature, and 0.4 to 0.9 at 100 K.", "cautions": ["Some of these results are doubtful; see the notes after them."], "at_300_k_w_per_m_k": 2.38, "along_x_y_and_z_at_300_k_w_per_m_k": [2.24, 2.31, 2.59], "by_temperature_w_per_m_k": {"100 K": 0.528, "150 K": 1.04, "200 K": 1.56, "250 K": 2.01, "300 K": 2.38, "400 K": 2.91, "500 K": 3.24, "600 K": 3.45}, "notes_on_the_results": {"cautions": ["In this cell, halving or doubling the Gaussian changes the value at 300 K by 14%.", "In this cell, halving or doubling the Gaussian changes the value at 100 K by 43%."]}}, "dielectric_response": {"method": "Perturbation theory in r²SCAN+rVV10 by our DFT code, on a shifted 2×2×2 mesh, with the ions' part from the harmonic modes at Γ. One soft mode can dominate that part in a cell.", "known_error": "These weren't checked against measurements, and defect levels in a quenched cell's gap can inflate them. In 16 cells the electronic constant was a median 7% above that of a method in VASP, and the static one 11%.", "electronic_dielectric_constant": 10.4, "static_dielectric_constant": 16.8, "mean_born_charges_e": {"B": 1.05, "N": -2.35}}, "run_times": ["r²SCAN+rVV10 relaxation, perturbation theory with a field and Allen–Feldman sums in our DFT code (100 atoms): 319 s on 16 vCPUs (AMD EPYC)."]}